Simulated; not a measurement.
{"formula": "AgCd2GaS4", "space_group": "Pmn2_1", "property": "the gap in a hybrid made for molecules, with unscreened exchange at long range", "method": {"name": "a long-range corrected hybrid, starting from the crystal as relaxed in r²SCAN", "program": "dft", "settings": {"hybrid": "LC-wPBE"}, "run_in": "LC-ωPBE", "as_run": ["The DFT code calculated the crystal as relaxed in r²SCAN, with no atom moved, in LC-ωPBE, which has no exact exchange at short range and 100% at long range, on PBE."], "in_general": "CAM-B3LYP (Yanai et al., 2004) and LC-ωPBE (Vydrov and Scuseria, 2006) lack a crystal's screening. Spin–orbit coupling and zero-point motion are left out. Allowing for those, in our tests CAM-B3LYP's gaps were 1 to 3 eV too wide in semiconductors and main-group oxides, and LC-ωPBE's 4 to 5, reaching 5 and 7 with partly filled d shells. CAM-B3LYP was within about 1 eV in alkali halides and alkaline-earth fluorides. The DFT code gives the levels and the moments. Our own scripts find the band edges, taking levels between the k-mesh's points from a like hybrid of shorter range."}, "notes": ["The DFT code calculated the crystal as relaxed in r²SCAN, with no atom moved, in LC-ωPBE, which has no exact exchange at short range and 100% at long range, on PBE."], "structure": {"cell": {"a": 8.178, "b": 6.926, "c": 6.631}, "sites": [["Ag", "2a", 0, 0.1596, 0], ["Cd", "4b", 0.2472, 0.3239, 0.496], ["Ga", "2a", 0, 0.8228, 0.4998], ["S", "2a", 0, 0.1338, 0.6146], ["S", "2a", 0, 0.8201, 0.1557], ["S", "4b", 0.2324, 0.6749, 0.6125]], "relaxed_in": "r²SCAN", "starting_structure": "a measured one from the Crystallography Open Database"}, "values": {"band_gap_by_LC-ωPBE_in_eV": 7.1}, "notes_on_the_results": {"notes": ["Band gap (LC-ωPBE): 7.10 eV, direct, at Γ. r²SCAN's own gap is 1.59 eV, and direct."]}, "run_times": {"this_calculation": ["LC-ωPBE single point (16 atoms, 36 k-points): 3.1 min on 16 vCPUs (Intel Xeon).", "The DFT code, double-range-separated hybrid single point with band energies (16 atoms, 36 k-points, bands at 4 k-points): 4.3 min on 16 vCPUs (Intel Xeon).", "Together these used 2.0 vCPU-hours."]}}